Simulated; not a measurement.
{"step": "MoCl4* + H* → MoCl3* + HCl*", "face": "Mo(111)", "about": "Part of a network of reactions for the thermal atomic layer deposition of Mo on itself. The slab was cut from the crystal at rev-vdW-DF2's lattice (a = 3.149 Å), and is 9.7 Å thick, with its lowest 50% of atoms held. In rev-vdW-DF2 its surface energy is 8% above that of the lowest face that was tried, (110). In rev-vdW-DF2's tests of this slab with Cl, CO and an adatom, a finer k-mesh than the energies' moved an energy of adsorption by up to 0.03 eV (1.5%), a wider cell (where the site was the same) by 0.010 eV (0.6%), and more held layers by 0.06 eV (3.7%), where the percentages are of those energies' mean size.", "method": "Plane-wave PAW DFT in our DFT code. rev-vdW-DF2 made the structures and vibrations, from starts that learned potentials proposed, and r²SCAN+rVV10, optB88-vdW and RPBE are single points on those structures. optB88-vdW is close kin to rev-vdW-DF2, so their agreement shows little, and RPBE has no dispersion, so it binds large fragments too weakly. A star marks what is adsorbed. Each fragment is alone in its cell on a clean face, where a film that grows is crowded and rough. Energies are electronic, with no zero-point energy unless they say so. The slab is Mo84, with its lowest 42 atoms held, in a cell of 1.20 nm² by 25 Å, with a dipole correction. Its k-mesh is 2×2 shifted for structures and 3×3 shifted for energies, which are extrapolated from a Gaussian smearing of 0.2 eV. Each energy had a search for lower electronic states. rev-vdW-DF2's also tested for a magnet, and the other methods have spin only where it found one. Reactants and products are each at their lowest found, and apart, from runs that aren't among those timed here. For a metal complex that any cycle doses, a whole silane, H2, O2, O3 and N2O, that is only among the forms in which it lands from the gas.", "search": "The learned potential PET-MAD began 36 scans and 80 guesses with the bonds half made, and refined the lowest.", "known_errors": ["Against 9 binding energies of H, O and small molecules on Ru, Rh and Ir, derived from measurements, the mean absolute error was 0.33 eV (29% of the mean size) in rev-vdW-DF2, 0.49 (43%) in r²SCAN+rVV10, 0.33 (29%) in optB88-vdW and 0.29 (25%) in RPBE. In rev-vdW-DF2, all of them were too strong. RPBE's error is mostly that of NH₃ and two alkanes, which it binds too weakly or not at all. In rev-vdW-DF2, 7 differences between them of over 0.2 eV (0.61 on average) were 25% off, and 100% had the right sign. So rev-vdW-DF2 missed our pass mark (0.2 eV and 25%, with differences under 50% off and 85% right in sign). Trends between faces are barely tested. No measured case had a halogen, a precursor or a large ligand, or was on Mo or a compound.", "In all 26 whole reactions that were checked against tabulated enthalpies (of metal halides, carbonyls and RuO₄), all four methods put the way from the gaseous precursor to the film too far uphill, by a mean 1.6 to 1.9 eV a molecule (47% to 57% of the mean size). Their spread doesn't show this error, and how it's shared among the steps is unknown.", "A random 162 steps were searched again on PET-MAD alone, about three times as hard and from another seed. In rev-vdW-DF2 its top was over 0.1 eV lower (about 14% of a typical barrier) in 24, and that much higher in 11. Only 10 of the lower ones were converged saddles that lead to the products, and those were at most 0.5 eV lower.", "As a test of the program alone, VASP made r²SCAN+rVV10 single points on the same structures for 1099 steps of smaller fragments without spin. Its barriers differed from our DFT code's by a mean 0.004 eV (0.6% of their mean size), and by at most 0.03."], "outcome": "Its barrier is unknown, which doesn't show that the step is slow. The search with the potential found no path from these reactants to these products.", "notes": ["HCl* has no energy, as it relaxed to Cl* + H*."], "run_times": ["a search for a fragment's poses with the learned potential PET-MAD (89 atoms): 819 s on 16 vCPUs (Intel Xeon).", "a search for a step's saddles with the learned potential PET-MAD (90 atoms): 1,084 s on 16 vCPUs (AMD EPYC)."]}